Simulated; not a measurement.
{"formula": "KAcZn2H8", "space_group": "P-3", "property": "effective masses", "method": {"name": "r²SCAN without spin–orbit coupling or phonons, as the bare bands' conductivity masses, averaged over each edge's carriers at 300 K", "program": "The DFT code and BoltzTraP2 26.3.1", "known_error": "In our tests against HSE06 with spin–orbit coupling, r²SCAN's mean masses were 8% off for the electrons of 12 semiconductors and 13% off for the holes of nine, which were mostly too light."}, "notes": ["A carrier's mass is the harmonic mean over directions.", "The distance to the next band is the least at one k-point, among the states within 0.1 eV of the edge.", "Spin–orbit coupling on its heavy atoms can change the masses markedly.", "Spin–orbit coupling splits a degenerate valence top, and can make the holes' density-of-states mass lighter.", "The remaining notes are on the crystal's structure and ground state.", "The gap in r²SCAN is typically 20 to 30% too narrow, by our tests.", "With spin–orbit coupling a gap in r²SCAN is usually too narrow, so it needn't be nearer the real one than the gap without."], "values": {"electron_mass_mₑ": 1.4, "electron_masses_by_direction_mₑ": {"in the ab plane": 0.95, "along c": 16}, "electron_density_of_states_mass_mₑ": 3.2, "effective_density_of_conduction_states_at_300_K_per_cm3": 1.4e+20, "conduction_bottom_at": "Γ", "distance_to_the_next_conduction_band_eV": 0.0, "hole_mass_mₑ": 1.4, "hole_masses_by_direction_mₑ": {"in the ab plane": 1.0, "along c": 4.2}, "hole_density_of_states_mass_mₑ": 3.7, "effective_density_of_valence_states_at_300_K_per_cm3": 1.8e+20, "valence_top_at": "Γ", "distance_to_the_next_valence_band_eV": 0.0}, "structure": {"cell": {"a": 4.959, "c": 8.469}, "sites": [["K", "1a", 0, 0, 0], ["Ac", "1b", 0, 0, 0.5], ["Zn", "2d", "1/3", "2/3", 0.2954], ["H", "2d", "1/3", "2/3", 0.4944], ["H", "6g", 0.0571, 0.3231, 0.2531]], "relaxed_in": "r²SCAN", "starting_structure": "a calculated one from the Alexandria database"}, "ground_state": {"method": "r²SCAN", "program": "dft", "energy_above_hull_meV_per_atom": 36, "magnetic_order": "none"}, "notes_on_the_results": {"notes": ["Two bands meet at the conduction bottom, to within 5 meV.", "Two bands meet at the valence top, to within 5 meV."]}, "run_times": {"this_property": ["r²SCAN single point with band energies (12 atoms, 75 k-points, bands at 68 k-points): 17 s on 4 vCPUs (Intel Xeon).", "r²SCAN single point with band energies, 4 runs (12 atoms, 75 k-points): from 12 s (bands at 261 k-points) to 20 s (bands at 320 k-points) on 16 vCPUs (Intel Xeon), summing to 60 s.", "BoltzTraP2, band interpolation and Boltzmann transport (12 atoms, 6 bands, 586 irreducible k-points): 10 s on 4 vCPUs (AMD EPYC).", "Together these used 18 vCPU-minutes."]}}